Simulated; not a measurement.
{"material": "A free film of rhombohedral (R3) HfO2 with (111) faces, 5 layers of cations thick, at its crystal's own lattice, with 1 × (HF taken up) on each face of the cell", "series": ["A free film of rhombohedral (R3) HfO2 with (111) faces, 5 layers of cations thick, at its crystal's own lattice, with both faces ended alike. What changes is the ending.", "A free film of HfO2 with faces that come from the fluorite cube's {111}, 5 layers of cations thick, at its crystal's own lattice, with 1 × (HF taken up) on each face of the cell. What changes is the phase and its face."], "method": "Plane-wave PAW DFT in VASP 6.6.1, with static nuclei and a 600 eV cutoff, on a neutral periodic film of Hf20O40F2H2 with 14 Å of vacuum and a dipole correction. It was cut from the crystal's r²SCAN+rVV10 structure (indexed on a cell of 5.103, 5.103 and 5.103 Å at 88.7°, 88.7° and 88.7°), with a face of 7.132 × 7.132 Å at 60.0°. Energies are on a 1×2 k-mesh that is shifted off Γ. Levels are on a 2×2 one with Γ, which can miss a band's edge, and so are HSE06's energies, as differences from r²SCAN+rVV10's. One-shot HSE06 is HSE06's energy and levels on r²SCAN+rVV10's orbitals, without self-consistency. There is no vibrational energy, substrate or electrode. The learned potential PET-MAD, with an electrostatic term of ours, relaxed 846 arrangements of a face on 1 cut of the crystal, with the inside held, and then 95 whole films. With its steps, r²SCAN+rVV10 relaxed 4 structures, and this is the lowest. The others ended +0.00, +0.00 and +0.01 eV from it. One that only DFT keeps may have little or no barrier against leaving its phase. No larger cell was searched, and no other phase unless the film fell into it. Every atom was free, with no symmetry. The other functionals' values are single points on that structure and on its crystal's. By our own marks, a film keeps its phase if at most a twentieth of its middle layers' bonds break, as few are new, and as vectors they lie within 0.25 Å of the crystal's on average. A bond that moves by over 1.2 Å counts as broken.", "known_errors": ["We have no measured energy for this sort of ending.", "The crystals' ionisation energies in HSE06, one-shot or self-consistent, against 9 from photoemission on oxides and GaN: 7% off on average (our mark is 10%), and 3 are too large in size; the changes between them are 71% off (mark 50%), and 24 of 27 go the right way. This missed our marks.", "A search with twice the effort, from another seed, found a lower form, by over 0.02 J/m², in 3 of 34 films with an ending or moved ions that keep their phase. The largest gain was 0.09 J/m², or 8% of their mean surface energy.", "The records give the forms so found, but a film with no such start may have missed as much.", "With hydrogen on the faces, the levels depend on which of several nearly tied arrangements is lowest. In 33 of our first 94 watered films with several forms, those within 0.1 eV of each other differed by over 0.5 eV in the vacuum's step, and by up to 1.9 eV, or 30% of an ionisation energy.", "In PBEsol, Quantum ESPRESSO's energies for each area differ from VASP's by 1.1% on average, in 82 of our bare films.", "On average over the 348 of our bare HfO2 films that had both, one-shot HSE06 differs from self-consistent HSE06 by 0.3% in the energy for each area, +0.05 eV (+0.6%) in the ionisation energy and +0.13 eV (+2.5%) in the gap.", "Another code, our DFT code, with its own PAW files, puts the polar, antipolar and tetragonal crystals' r²SCAN+rVV10 energies over the monoclinic's within 2.1 meV per cation of VASP's, and within 3.5%."], "doubts": ["Some of these results are doubtful; see the notes after them."], "thickness_at_the_crystal's_density_nm": 1.51, "r²SCAN+rVV10_phase": "Of the 53 bonds that its middle has as cut, it has broken 0, and it has made 6 new. As vectors they lie 0.43 Å from the crystal's. The coordination there is 6.9. So it has left its phase, as it was cut. Of the compound's crystals that we calculated, each turned and strained to fit, the nearest to its middle is tetragonal (P4₂/nmc), with the atoms a root-mean-square 0.05 Å off, and the next is cubic P-43m (the rhombohedral R3m phase before any strain), at 0.16 Å.", "energies": {"about": "The film's energy over that of its crystal and the gases, for the area of its two faces, so it's their mean. The cell takes up 2 HF, as free molecules at 0 K.", "excess_energy_J_per_m2": {"r²SCAN+rVV10": 0.411, "r²SCAN": 0.22, "PBEsol": 0.186, "LDA": 0.248, "one-shot HSE06": 0.155, "spread_as_percent_of_the_main_value": 62}, "the_compound's_usual_phase": "monoclinic (P2₁/c)", "the_film's_energy_over_that_phase's_crystal_and_the_gases_meV_per_cation": {"r²SCAN+rVV10": 302.0, "r²SCAN": 264.0, "PBEsol": 243.7, "LDA": 251.2, "one-shot HSE06": 253.6}, "its_own_crystal's_part_of_that_meV_per_cation": {"r²SCAN+rVV10": 189.1, "r²SCAN": 203.7, "PBEsol": 192.5, "LDA": 182.9, "one-shot HSE06": 211.0}, "coverage": "2.27 × (HF taken up) per nm²", "energy_of_the_change_from_the_bare_film_eV": {"for": "each (HF taken up)", "r²SCAN+rVV10": -2.328, "r²SCAN": -2.182, "PBEsol": -2.115, "LDA": -2.503, "one-shot HSE06": -1.976, "methods_agree_on_the_sign": "yes"}}, "r²SCAN+rVV10_stress": {"about": "The film's stress beyond its crystal's, as the mean of its two faces. It's positive where a face would shrink, and x is along the cell's first axis.", "excess_stress_N_per_m": {"xx": 1.96, "yy": 2.06, "xy": -1.07}}, "r²SCAN+rVV10_polarisation": {"the_crystal's_bound_charge_by_formal_charges": "1.14 e on each face of the cell (41 μC/cm²), positive on the top"}, "levels_eV": {"the_top's_vacuum_over_the_bottom's": {"r²SCAN+rVV10": 0.0, "r²SCAN": 0.0, "PBEsol": 0.0, "LDA": 0.0}, "about_the_edges": "Against the vacuum beside each face. The film's own edges are its last filled and first empty levels, wherever in the film they lie.", "the_film's_own_edges": {"r²SCAN+rVV10": {"top": {"ionisation_energy": 7.67, "electron_affinity": 2.63}, "bottom": {"ionisation_energy": 7.67, "electron_affinity": 2.63}, "gap": 5.03}, "one-shot HSE06": {"top": {"ionisation_energy": 8.41, "electron_affinity": 2.15}, "bottom": {"ionisation_energy": 8.4, "electron_affinity": 2.15}, "gap": 6.25}}}, "r²SCAN+rVV10_structure": {"about": "Coordinations are Hoppe's effective ones, with their weighted bond lengths. An anion's charge is Bader's, with its hydrogens'. A face's anions are those down to 1.2 Å under its outer layer of cations.", "space_group_within_0.05_A": "P-1", "its_cut_leaves_two_like_faces": false, "the_crystal": {"coordination": 6.8, "bond_A": 2.134, "bader_charge_e": 2.67, "anions": ["4 O on 3 cations at 2.08 Å, -1.32 e", "4 O on 4 cations at 2.19 Å, -1.35 e"]}, "layers_of_cations_from_the_top": {"coordination": [6.0, 6.8, 6.9, 6.8, 6.0], "bond_A": [2.116, 2.143, 2.146, 2.143, 2.116], "bader_charge_e": [2.67, 2.68, 2.68, 2.68, 2.67]}, "spacings_between_them_A": [2.947, 2.966, 2.966, 2.946], "their_changes_from_the_crystal's_percent": [-2.2, -1.6, -1.6, -2.2], "each_face's_anions_and_any_foreign_ones_inside": {"top": ["1 F on 1 cation at 1.94 Å, -0.72 e", "3 O on 3 cations at 2.15 Å, -1.32 e", "4 O on 4 cations at 2.21 Å, -1.34 e", "1 OH on 2 cations at 2.22 Å, -0.69 e"], "bottom": ["1 F on 1 cation at 1.94 Å, -0.72 e", "3 O on 3 cations at 2.15 Å, -1.32 e", "4 O on 4 cations at 2.21 Å, -1.34 e", "1 OH on 2 cations at 2.22 Å, -0.69 e"]}, "cell_A": [[7.132, 0.0, 0.0], [3.566, 6.176, 0.0], [0.0, 0.0, 30.0]], "fractional_positions": {"F": "0.8473 0.3685 0.7663; 0.1453 0.1272 0.2337", "H": "0.9859 0.5295 0.7610; 0.0074 0.9659 0.2390", "O": "0.0314 0.5755 0.7348; 0.4610 0.5449 0.7201; 0.4904 0.0046 0.7184; 0.0050 0.9928 0.7177; 0.1175 0.2409 0.6763; 0.6506 0.1981 0.6761; 0.7063 0.6420 0.6717; 0.1446 0.6603 0.6645; 0.3237 0.8735 0.6311; 0.7955 0.8792 0.6251; 0.3450 0.3107 0.6209; 0.8302 0.3211 0.6160; 0.9817 0.5326 0.5787; 0.4714 0.5436 0.5783; 0.0154 0.9760 0.5704; 0.4993 0.9755 0.5690; 0.1427 0.1999 0.5296; 0.6483 0.1983 0.5289; 0.6788 0.6353 0.5202; 0.1764 0.6357 0.5196; 0.8164 0.8600 0.4803; 0.3147 0.8599 0.4798; 0.3451 0.2970 0.4710; 0.8495 0.2958 0.4702; 0.4929 0.5203 0.4308; 0.9778 0.5194 0.4295; 0.5215 0.9520 0.4215; 0.0118 0.9626 0.4213; 0.1626 0.1746 0.3838; 0.6483 0.1847 0.3790; 0.1970 0.6164 0.3748; 0.6696 0.6218 0.3688; 0.8481 0.8354 0.3354; 0.2872 0.8534 0.3282; 0.3427 0.2972 0.3238; 0.8754 0.2546 0.3236; 0.9881 0.5027 0.2823; 0.5024 0.4910 0.2815; 0.5321 0.9505 0.2796; 0.9619 0.9197 0.2651", "Hf": "0.8106 0.3415 0.7029; 0.3202 0.8549 0.6982; 0.8199 0.8582 0.6937; 0.3219 0.3574 0.6934; 0.6623 0.6718 0.6017; 0.1549 0.1783 0.5995; 0.1565 0.6736 0.5972; 0.6567 0.1805 0.5968; 0.4971 0.9930 0.5011; 0.9986 0.9983 0.5007; 0.9945 0.4972 0.4992; 0.4962 0.5025 0.4988; 0.3365 0.3150 0.4031; 0.8367 0.8219 0.4027; 0.8382 0.3172 0.4004; 0.3308 0.8236 0.3981; 0.6712 0.1379 0.3065; 0.1732 0.6372 0.3062; 0.6727 0.6407 0.3017; 0.1825 0.1540 0.2971"}}, "notes_on_the_results": {"doubts": ["This film has left the phase that it was cut from, so its values are those of what it became, and its energy for each area isn't that phase's surface energy. ", "The bare film leaves this phase, so the energy of the change from it includes that, and is only rough. "]}, "run_times": ["a crystal's r²SCAN+rVV10 relaxation in VASP, with steps from PET-MAD, 6 runs (12 atoms): 264 to 519 s each on 8 vCPUs (AMD EPYC).", "a search of the faces with the learned potential PET-MAD, 5 runs (60 to 64 atoms): 527 to 826 s each on 16 vCPUs (AMD EPYC, Intel Xeon).", "a film's r²SCAN+rVV10 relaxation in VASP, with steps from PET-MAD, 13 runs (60 to 64 atoms): 763 to 2,889 s each on 16 vCPUs (AMD EPYC, Intel Xeon).", "relaxations with the learned potential PET-MAD (64 atoms): 67 s on 8 vCPUs (AMD EPYC).", "a film's single points in VASP, in r²SCAN+rVV10, r²SCAN, PBEsol and the LDA, with Bader's charges by critic2, 2 runs (60 to 64 atoms): 1,233 to 2,084 s each on 16 vCPUs (AMD EPYC).", "a film's one-shot HSE06 single point in VASP, after one in r²SCAN+rVV10, 2 runs (60 to 64 atoms): 1,154 to 1,201 s each on 16 vCPUs (AMD EPYC).", "a crystal's single points in VASP, in r²SCAN+rVV10, r²SCAN, PBEsol and the LDA, with Bader's charges by critic2, 2 runs (12 atoms): 163 to 290 s each on 8 vCPUs (AMD EPYC).", "a crystal's one-shot HSE06 single point in VASP, after one in r²SCAN+rVV10, 3 runs (12 atoms): 122 to 170 s each on 8 vCPUs (AMD EPYC).", "a crystal's r²SCAN+rVV10 relaxation in VASP, with steps from PET-MAD, 3 runs (12 to 24 atoms): 415 to 482 s each on 16 vCPUs (AMD EPYC).", "a crystal's single points in VASP, in r²SCAN+rVV10, r²SCAN, PBEsol and the LDA, with Bader's charges by critic2 (12 atoms): 176 s on 16 vCPUs (AMD EPYC).", "a molecule's r²SCAN+rVV10 relaxation in VASP, and its single points in the other functionals (2 atoms): 496 s on 16 vCPUs (AMD EPYC)."]}